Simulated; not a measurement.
{"formula": "C8H12N6O6", "space_group": "P2_1/c", "property": "relaxed structure and formation energy", "method": {"name": "r²SCAN+rVV10", "program": "dft", "known_error": "On molecular and organic crystals with hydrogen in our tests, none with a Hubbard U, it put 14 formation energies 0.1 eV per atom below their measured enthalpies, and made volumes 5% too small, on average. Its competing phases and elements may have used any of our builds. Put on one zero, their energies agreed within 0.13 meV per atom in nine of ten, but about one magnetic run in fifty ended in another state."}, "notes": ["The hull is built from a list of measured and predicted phases of these elements, in the same method. Most of those were relaxed by a learned potential and then loosely by DFT, which in a few left the potential's cell as it was.", "The formation energy leaves out zero-point energy, which matters with so much hydrogen, and in our tests those of compounds rich in N–H bonds lay 0.06 to 0.19 eV per atom below their measured enthalpies.", "The cohesive energy is relative to free atoms, and not to free molecules.", "An organic compound can lie far above the hull and still keep, since its bonds change only over high barriers.", "The groups are judged by their atoms' distances, and leave out bonds to metals.", "A label such as C1 counts that element's sites, in the structure's order.", "The formation energy is relative to graphite, H₂ molecules, O₂ molecules and N₂ molecules.", "Our list of phases has no other structure of this formula, so none was compared."], "caution": "Some of these results are doubtful; see the notes after them.", "values": {"formation_energy_eV_per_atom": -0.502, "energy_above_hull_meV_per_atom": 143, "cohesive_energy_eV_per_atom": 4.74, "band_gap_eV": 1.11, "gap_is_direct": false, "least_direct_gap_eV": 1.13, "density_g_per_cm3": 1.7, "volume_Å3_per_atom": 8.78, "magnetic_order": "none", "covalent_groups_of_non_metals_per_formula_unit": {"C6O6": 1, "CH6N3": 2}, "dimensions_of_bonding": 0, "is_polar": false, "nearest_neighbours_Å": {"H–N": 1.01, "C–O": 1.24, "C–N": 1.33}, "neighbours": {"C1, C2 and C3": "1 O at 1.24 Å and 2 C at 1.48 Å", "C4": "3 N at 1.33 Å", "H1, H2, H3, H4, H5 and H6": "1 N at 1.01 to 1.02 Å, facing 1 O at 1.86 to 1.93 Å (N–H···O 160 to 176°)", "O1, O2 and O3": "1 C at 1.24 Å", "N1, N2 and N3": "2 H at 1.01 to 1.02 Å (120 to 122° apart) and 1 C at 1.33 Å"}, "lowest_mixture_of_other_formulas": [{"formula": "NH4HCO3", "space_group": "Pccn", "share_of_atoms": 0.469, "formation_energy_eV_per_atom": -0.965, "structure_is_from": "the Materials Project"}, {"formula": "NH4CH2O2N", "space_group": "Ibam", "share_of_atoms": 0.258, "formation_energy_eV_per_atom": -0.731, "structure_is_from": "the Materials Project"}, {"formula": "C", "share_of_atoms": 0.18}, {"formula": "N2", "space_group": "P4_2/mnm", "share_of_atoms": 0.094, "formation_energy_eV_per_atom": -0.047, "structure_is_from": "the Materials Project"}], "energy_above_that_mixture_meV_per_atom": 143}, "structure": {"cell": {"a": 3.478, "b": 9.424, "c": 17.15, "beta": 87.48}, "sites": [["C", "4e", 0.0122, 0.0808, 0.0738], ["C", "4e", 0.1473, 0.6473, 0.4958], ["C", "4e", 0.1497, 0.5675, 0.57], ["C", "4e", 0.2981, 0.0312, 0.3293], ["H", "4e", 0.1356, 0.5844, 0.7368], ["H", "4e", 0.0983, 0.6721, 0.8276], ["H", "4e", 0.3179, 0.1466, 0.2295], ["H", "4e", 0.3189, 0.5615, 0.9352], ["H", "4e", 0.4851, 0.1149, 0.4308], ["H", "4e", 0.4967, 0.2311, 0.3126], ["O", "4e", 0.0322, 0.1485, 0.1353], ["O", "4e", 0.2791, 0.7307, 0.9924], ["O", "4e", 0.2703, 0.6247, 0.6292], ["N", "4e", 0.1489, 0.5824, 0.7958], ["N", "4e", 0.3801, 0.146, 0.2866], ["N", "4e", 0.359, 0.0305, 0.4052]], "relaxed_in": "r²SCAN+rVV10", "before_relaxation": {"source": "a measured one from the Crystallography Open Database", "space_group": "P2_1/c", "cell": {"a": 3.641, "b": 9.363, "c": 17.51, "beta": 92.5}, "sites": [["C", "4e", 0.02, 0.0835, 0.0734], ["C", "4e", 0.145, 0.6464, 0.4978], ["C", "4e", 0.149, 0.5721, 0.5689], ["C", "4e", 0.308, 0.0232, 0.3293], ["H", "4e", 0.1245, 0.5886, 0.745], ["H", "4e", 0.1382, 0.6686, 0.8186], ["H", "4e", 0.3291, 0.1335, 0.2379], ["H", "4e", 0.3528, 0.5531, 0.9285], ["H", "4e", 0.4734, 0.0986, 0.4241], ["H", "4e", 0.4863, 0.2094, 0.3066], ["O", "4e", 0.037, 0.1451, 0.1357], ["O", "4e", 0.255, 0.7277, 0.9932], ["O", "4e", 0.264, 0.6285, 0.6297], ["N", "4e", 0.175, 0.5914, 0.7934], ["N", "4e", 0.383, 0.1352, 0.2862], ["N", "4e", 0.387, 0.0229, 0.4021]]}}, "measured": ["Measured at an unlisted temperature: a = 3.641 Å, b = 9.363 Å, c = 17.510 Å and β = 92.50° (Abrahams et al., CrystEngComm, 2005; COD 7216125). The relaxed volume is 5.8% smaller. In the measured cell, the relaxed fractional coordinates put every atom but H within 0.14 Å of its measured place, and every H within 0.24 Å. A measured place of H is often rough, above all where it was found with X-rays, which hardly see H and put it too near the atom that it is bonded to."], "notes_on_the_results": {"notes": ["DFT reaches this structure both by itself and after a learned potential has taken the relaxation's first steps. No distortion of lower symmetry was looked for, except any that an order of spins or orbitals brings, so the crystal may be unstable against one.", "Its volume ends 6% smaller than in the measured structure from which it began. The calculation leaves out thermal and zero-point expansion.", "The strongest bonds, judged by their lengths, form separate C₆O₆ and CH₆N₃ groups, and the shortest contact between those is H–O at 1.86 Å. Between atoms other than H it is O–N at 2.86 Å.", "No moments survive from a start with parallel spins.", "The band gap is indirect, from Γ to the zone-boundary point k = (0.5, 0, 0). The least direct gap lies at Γ. Here k is in the reciprocal axes of the conventional cell.", "In our tests on crystals of molecules, so narrow a gap in r²SCAN+rVV10 was typically 25 to 40% narrower than HSE06's, which may itself be too narrow."]}, "run_times": {"relaxation_and_ground_state": ["The learned potential PET-MAD, first guess at the structure, which DFT may not use (64 atoms): 40 s on 4 vCPUs (AMD EPYC).", "r²SCAN+rVV10 single point, 2 runs (64 atoms, 16 k-points, spin-polarised): 7 to 8 s each on 16 vCPUs (AMD EPYC).", "r²SCAN+rVV10 relaxation, 5 runs (64 atoms): from 6 s (12 k-points, 2 steps) to 37 s (16 k-points, 10 steps) on 16 vCPUs, summing to 90 s.", "r²SCAN+rVV10 single point with band energies, 3 runs (64 atoms, 20 k-points): from 9 s (bands at 25 k-points) to 22 s (bands at 62 k-points) on 16 vCPUs, summing to 45 s.", "Together these used 43 vCPU-minutes."]}}